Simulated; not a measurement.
{"formula": "SbSe2", "space_group": "C2/m", "property": "point defect", "of": {"defect": "F on Se's site", "site": ["Se", "4i", 0.3463, 0, 0.3961]}, "method": {"name": "HSE06 supercell at one k-point, with the atoms held where r²SCAN+rVV10 left them after a search in PBEsol, and corrected for its size", "program": "VASP 6.6.1, with our DFT code for the band gap and the permittivities, and pydefect 0.10.1 for the correction"}, "notes": ["Charges from +1 to −1 were calculated, in a supercell of 48 atoms whose images lie 11.3 Å apart. There, at one mean-value k-point, away from Γ, VASP relaxed 13 defect structures with PBEsol, and then, with r²SCAN+rVV10, the best at each charge that the defect held. A relaxation stops, often at its first step in the second functional, once it is predicted to gain under 4 meV more in the first or 8 meV in the second, and that gain is counted. One that runs out of steps may have up to 50 meV left. The size correction (after Kumagai and Oba) uses a static permittivity of 9 to over 200 by axis. Of two sites it is on the one that is lowest at a charge of +1, by 0.46 eV in PBEsol. Its other charges were started only there, and on another site its levels may differ.", "Only the nearest neighbours are listed, so longer bonds may be left out.", "The remaining notes are on the crystal's structure and ground state.", "Without spin–orbit coupling, a narrow gap in r²SCAN+rVV10 of a compound of Sb, Te, Hg or Tl can be too wide as well as too narrow."], "caution": "Some of these results are doubtful; see the notes after them.", "values": {"host_band_gap_eV": 1.21, "stable_charges": [1, -1], "further_charges_may_be_stable": true, "transition_levels": [{"charges": "+1/-1", "above_valence_band_eV": 1.18, "below_conduction_band_eV": 0.04}]}, "structure": {"cell": {"a": 11.287, "b": 4.031, "c": 7.951, "beta": 109.73}, "sites": [["Sb", "4i", 0.1056, 0, 0.3264], ["Se", "4i", 0.3463, 0, 0.3961], ["Se", "4i", 0.389, 0, 0.927]], "relaxed_in": "r²SCAN+rVV10", "starting_structure": "a calculated one from the Alexandria database"}, "ground_state": {"method": "r²SCAN+rVV10", "program": "our DFT code", "energy_above_hull_meV_per_atom": 10, "magnetic_order": "none"}, "notes_on_the_results": {"notes": ["VASP then ran HSE06 on three of the defect's structures and on the perfect cell, with the atoms held. Those are the states that were stable in r²SCAN or might become so, and the hybrid hasn't tested any other charge. The valence-band top is the perfect cell's highest level, moved by r²SCAN's step from its k-point to the true top, and the gap of 1.2 eV is HSE06's by our DFT code. These values leave out spin–orbit coupling, which narrows the ground state's gap by 0.07 eV.", "As the Fermi level rises through the gap, the defect's charge goes from +1 to −1. (+1/−1) lies 1.18 eV above the valence-band top and 0.04 eV below the conduction-band bottom. It takes more than one electron at once, but there the charge 0 lies 0.03 eV higher by a hydrogen-like estimate, so near that a negative U isn't shown.", "Counting from the valence-band top, the study from r²SCAN+rVV10's energies, in the same gap, has (+1/−1) at 1.06 eV.", "At a charge of +1, it has 3 Sb at 2.01 to 3.01 Å, where Se had 3 Sb at 2.58 to 2.90 Å, and lies 0.7 Å off the site. At a charge of −1, it has 2 Sb at 2.07 to 2.98 Å, where Se had 3 Sb at 2.58 to 2.90 Å (of which 1 Sb is now 3.15 Å away), and lies 1.3 Å off the site.", "The level (+1/−1) lies so near the conduction-band bottom that the charge −1 may not be stable.", "The remaining notes are on the crystal's structure and ground state.", "The crystal lies 10 meV per atom above another structure of this formula, one built by analogy with a form of BiSe₂, in space group C2/m too but with its atoms arranged differently."], "on_the_method": {"known_error": "Twenty donors' levels were 0.13 eV from measured ones on average, but the eight deeper than 0.1 eV were 0.3 off and the worst 1.2."}}, "run_times": {"this_property": ["Our DFT code, r²SCAN single point, 2 runs (6 atoms): 6 s (60 k-points) and 11 s (240 k-points) on 4 vCPUs (AMD EPYC).", "Our DFT code, r²SCAN single point with band energies, 5 runs (6 atoms, 60 k-points): from 6 s (bands at 11 k-points) to 11 s (bands at 114 k-points) on 4 vCPUs (AMD EPYC), summing to 42 s.", "Our DFT code, HSE06 single point with band energies (6 atoms, 108 k-points, bands at 7 k-points): 2.0 min on 16 vCPUs (AMD EPYC).", "Our DFT code, r²SCAN single point with band energies (6 atoms, 144 k-points, bands at 4 k-points): 7 s on 4 vCPUs (AMD EPYC).", "Our DFT code, r²SCAN DFPT Γ-point phonons, permittivity and Born charges with their ground state (6 atoms, 144 k-points, 450-point k-mesh for the density and further k-points of its own for the field's response): 95 s on 16 vCPUs (AMD EPYC).", "Our DFT code, r²SCAN DFPT Γ-point phonons with their ground state (6 atoms, 576 k-points): 47 s on 16 vCPUs (AMD EPYC).", "pydefect, finite-size charge corrections, 14 runs: 3 to 4 s each on 4 vCPUs (AMD EPYC), summing to 47 s.", "Its runs, timed or not, include those on the perfect crystal, and the semilocal search for the defect's structures."]}}